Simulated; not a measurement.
{"formula": "LaHfCu", "space_group": "P4/nmm", "property": "Bader charges", "method": {"name": "r²SCAN, with Bader's analysis of the density", "program": "our DFT code", "known_error": "In our tests on over 100 crystals, our DFT code's and VASP's mean charges of an element differed by 0.01 e in the median, and by about 0.3 e at most, in perchlorates, where our DFT code's match a calculation with all the electrons."}, "notes": ["A Bader charge is not an oxidation state: in a salt it's usually smaller, and in an alloy it also counts how the atoms share the space.", "Our own script averages the atoms' charges, and gives any maximum of the density on a bond between two like atoms of a non-metal or metalloid to those atoms.", "Electrons between the atoms, as in an electride, count as an atom's unless the density has a maximum there.", "The values leave out spin–orbit coupling."], "structure": {"origin_choice": 2, "cell": {"a": 3.338, "c": 12.41}, "sites": [["La", "2c", 0.25, 0.25, 0.1319], ["Hf", "2c", 0.25, 0.25, 0.421], ["Cu", "2c", 0.25, 0.25, 0.6926]], "relaxed_in": "r²SCAN", "starting_structure": "a calculated one from the Alexandria database"}, "values": {"mean_charges_e": {"La": 0.5, "Hf": 0.82, "Cu": -1.25}, "mean_basin_volumes_Å3": {"La": 30.1, "Hf": 17.8, "Cu": 20.9}, "electrons_outside_the_atoms_per_formula_unit": 0.07}, "ground_state": {"method": "r²SCAN", "program": "our DFT code", "energy_above_hull_meV_per_atom": 64, "magnetic_order": "none"}, "notes_on_the_results": {"notes": ["The density has maxima away from the nuclei, whose 0.07 electrons per formula unit belong to no atom."]}, "run_times": {"this_property": ["Our DFT code, r²SCAN single point with Bader charges (6 atoms, 676 k-points): 43 s on 4 vCPUs (Intel Xeon)."]}}